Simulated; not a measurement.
{"series": "Responses to fields and strains: Fluorite oxides with 2 Ca on cation sites and 2 anion vacancies, in a cell of 32 formula units, as a (001) film at +2% strain", "what_changes": "the host", "about": "These values are gathered from the members' own records, and the series may have further members that aren't given here. A pair of members is compared in the methods that have both. The methods disagree on it if two put it in opposite orders, each by more than any stated margin, and it's otherwise too close to tell if one is within that margin. Signs are counted likewise. A percentage is null where the mean size is within the margin. Agreement between methods doesn't show that they're right.", "quantities": [{"quantity": "the polar phase's static permittivity normal to the film", "methods_and_checks": ["DFT, for one domain at 0 K, from structures that the learned potential PET-MAD proposed. Each functional has its own relaxations. Against measurements, the static permittivity of stress-free cells in r²SCAN+rVV10 had errors of −31 to +145% (8 values) in HfO2 and its alloys and −11 to +27% (6 values) in ZrO2 and its alloys."], "members": [{"member": "Hf0.5Zr0.5O2", "r²SCAN+rVV10": 26.6, "r²SCAN": 27.7, "PBEsol": 27.6, "LDA": 25.6}, {"member": "HfO2", "r²SCAN+rVV10": 24.0, "r²SCAN": 25.4, "PBEsol": 25.2, "LDA": 23.1}, {"member": "ZrO2", "note": "In every method the polar cell lies 41 to 44% of the way from the pure phase to the tetragonal phase, so its piezoelectric constants can be far from an undistorted one's. The polar phase's ions don't respond linearly to fields of ±1 MV/cm in r²SCAN+rVV10, so its linear values may hold only for much smaller ones.", "r²SCAN+rVV10": 84.0, "r²SCAN": 89.1, "PBEsol": 56.8}], "agreement": {"margin": 0.6, "all methods": {"on_each_member's_sign": {"agree": 3, "disagree": 0}, "on_each_pair's_order": {"agree": 3, "disagree": 0}}, "r²SCAN against r²SCAN+rVV10": {"on_each_member's_sign": {"agree": 3, "disagree": 0}, "on_each_pair's_order": {"agree": 3, "disagree": 0}, "mean_difference": 2.53, "mean_absolute_difference_as_percent_of_the_mean_size": 5.6, "mean_absolute_difference_in_changes_between_members_as_percent_of_their_mean_size": 6.7}, "PBEsol against r²SCAN+rVV10": {"on_each_member's_sign": {"agree": 3, "disagree": 0}, "on_each_pair's_order": {"agree": 3, "disagree": 0}, "mean_difference": -8.33, "mean_absolute_difference_as_percent_of_the_mean_size": 21.8, "mean_absolute_difference_in_changes_between_members_as_percent_of_their_mean_size": 47.3}, "LDA against r²SCAN+rVV10": {"on_each_member's_sign": {"agree": 2, "disagree": 0}, "on_each_pair's_order": {"agree": 1, "disagree": 0}, "mean_difference": -0.95, "mean_absolute_difference_as_percent_of_the_mean_size": 3.8, "mean_absolute_difference_in_changes_between_members_as_percent_of_their_mean_size": 3.8}}}, {"quantity": "the polar phase's e33, in C/m²", "methods_and_checks": ["DFT, for one domain at 0 K, from structures that the learned potential PET-MAD proposed. Each functional has its own relaxations. Signs are for an axis along the polarisation, as counted from the fluorite structure. This quantity wasn't checked against measurements in HfO2 or ZrO2."], "members": [{"member": "Hf0.5Zr0.5O2", "r²SCAN": -1.67, "PBEsol": -1.68, "LDA": -1.78}, {"member": "HfO2", "r²SCAN": -1.86, "LDA": -1.76}, {"member": "ZrO2", "note": "In every method the polar cell lies 41 to 44% of the way from the pure phase to the tetragonal phase, so its piezoelectric constants can be far from an undistorted one's. The polar phase's ions don't respond linearly to fields of ±1 MV/cm in r²SCAN+rVV10, so its linear values may hold only for much smaller ones.", "r²SCAN": -2.5, "PBEsol": -1.38}]}, {"quantity": "the polar phase's d33 with its plane clamped, in pm/V", "methods_and_checks": ["DFT, for one domain at 0 K, from structures that the learned potential PET-MAD proposed. Each functional has its own relaxations. Signs are for an axis along the polarisation, as counted from the fluorite structure. This quantity wasn't checked against measurements in HfO2 or ZrO2."], "members": [{"member": "Hf0.5Zr0.5O2", "r²SCAN": -4.91, "PBEsol": -5.12, "LDA": -5.25}, {"member": "HfO2", "r²SCAN": -5.41, "PBEsol": -5.24, "LDA": -5.05}, {"member": "ZrO2", "note": "In every method the polar cell lies 41 to 44% of the way from the pure phase to the tetragonal phase, so its piezoelectric constants can be far from an undistorted one's. The polar phase's ions don't respond linearly to fields of ±1 MV/cm in r²SCAN+rVV10, so its linear values may hold only for much smaller ones.", "r²SCAN": -8.52, "PBEsol": -4.37}]}, {"quantity": "the tetragonal phase's static permittivity normal to the film, with its fourfold axis in the film's plane", "methods_and_checks": ["DFT, for one domain at 0 K, from structures that the learned potential PET-MAD proposed. Each functional has its own relaxations. Against measurements, the static permittivity of stress-free cells in r²SCAN+rVV10 had errors of −31 to +145% (8 values) in HfO2 and its alloys and −11 to +27% (6 values) in ZrO2 and its alloys."], "members": [{"member": "Hf0.5Zr0.5O2", "note": "In every method the tetragonal cell has distorted with the cell's own period, and only 27 to 40% of the Hf and Zr that could have eight bonds keep them. That can halve its permittivity.", "r²SCAN+rVV10": 39.7, "r²SCAN": 43.2, "PBEsol": 41.4, "LDA": 37.4}, {"member": "HfO2", "note": "In every method the tetragonal cell has distorted with the cell's own period, and only 27 to 31% of the Hf and Zr that could have eight bonds keep them. That can halve its permittivity.", "r²SCAN+rVV10": 37.6, "r²SCAN": 41.2, "PBEsol": 40.4, "LDA": 36.3}, {"member": "ZrO2", "note": "In every method the tetragonal cell has distorted with the cell's own period, and only 31 to 36% of the Hf and Zr that could have eight bonds keep them. That can halve its permittivity.", "r²SCAN": 35.5, "PBEsol": 34.8}]}, {"quantity": "the monoclinic phase's static permittivity normal to the film, with its long axis (when stress-free) in the film's plane and its twofold axis in the film's plane", "methods_and_checks": ["DFT, for one domain at 0 K, from structures that the learned potential PET-MAD proposed. Each functional has its own relaxations. Against measurements, the static permittivity of stress-free cells in r²SCAN+rVV10 had errors of −31 to +145% (8 values) in HfO2 and its alloys and −11 to +27% (6 values) in ZrO2 and its alloys."], "members": [{"member": "Hf0.5Zr0.5O2", "r²SCAN+rVV10": 20.0, "r²SCAN": 20.4, "PBEsol": 21.0, "LDA": 19.9}, {"member": "HfO2", "r²SCAN+rVV10": 18.8, "r²SCAN": 19.3, "PBEsol": 19.9, "LDA": 18.9}, {"member": "ZrO2", "r²SCAN+rVV10": 21.2, "r²SCAN": 21.7, "PBEsol": 22.2}], "agreement": {"margin": 0.2, "all methods": {"on_each_member's_sign": {"agree": 3, "disagree": 0}, "on_each_pair's_order": {"agree": 3, "disagree": 0}}, "r²SCAN against r²SCAN+rVV10": {"on_each_member's_sign": {"agree": 3, "disagree": 0}, "on_each_pair's_order": {"agree": 3, "disagree": 0}, "mean_difference": 0.467, "mean_absolute_difference_as_percent_of_the_mean_size": 2.3, "mean_absolute_difference_in_changes_between_members_as_percent_of_their_mean_size": 4.2}, "PBEsol against r²SCAN+rVV10": {"on_each_member's_sign": {"agree": 3, "disagree": 0}, "on_each_pair's_order": {"agree": 3, "disagree": 0}, "mean_difference": 1.03, "mean_absolute_difference_as_percent_of_the_mean_size": 5.2, "mean_absolute_difference_in_changes_between_members_as_percent_of_their_mean_size": 4.2}, "LDA against r²SCAN+rVV10": {"on_each_member's_sign": {"agree": 2, "disagree": 0}, "on_each_pair's_order": {"agree": 1, "disagree": 0}, "mean_difference": 0.0, "mean_absolute_difference_as_percent_of_the_mean_size": 0.5, "mean_absolute_difference_in_changes_between_members_as_percent_of_their_mean_size": 16.7}}}]}